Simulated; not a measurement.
{"formula": "Cs2ZnSn3Se8", "space_group": "P2_12_12_1", "property": "the gap and the moments in HISS, a hybrid with two range separations", "method": {"name": "a middle-range hybrid, starting from the crystal as relaxed in r²SCAN+rVV10", "program": "dft", "run_in": "HISS", "in_general": "HISS has exact exchange only at middle range (Lucero et al., 2012). Spin–orbit coupling and zero-point motion are left out. Allowing for those, in our tests it usually beat HSE06 in main-group semiconductors above 1.5 eV (tetrahedral ones mostly within 0.3), copper and silver halides, and wide-gap ionic crystals, though there it stays too narrow. Narrower gaps were too wide, and transition-metal oxides' by up to 3 eV. The DFT code gives the levels and the moments, and our own scripts find the band edges among them.", "caveats": ["The authors of HISS fitted its three parameters partly to the band gaps of a small set of solids, and this crystal may have been among them."]}, "notes": ["The DFT code calculated the crystal as relaxed in r²SCAN+rVV10, with no atom moved, in HISS, which has exact exchange only at middle range, on PBE: at most 36%, where two electrons are 0.8 Å apart, and none where they meet or are far apart."], "structure": {"cell": {"a": 7.833, "b": 12.569, "c": 18.417}, "sites": [["Cs", "4a", 0.2215, 0.1821, 0.1565], ["Cs", "4a", 0.2492, 0.1228, 0.5523], ["Zn", "4a", 0.0129, 1.0004, 0.3454], ["Sn", "4a", 0.002, 0.4875, 0.651], ["Sn", "4a", 0.224, 0.429, 0.9853], ["Sn", "4a", 0.2419, 0.4444, 0.3201], ["Se", "4a", 0.0085, 0.121, 0.9564], ["Se", "4a", 0.012, 0.1213, 0.7421], ["Se", "4a", 0.0341, 0.8904, 0.2342], ["Se", "4a", 0.0405, 0.8777, 0.4496], ["Se", "4a", 0.232, 0.622, 0.1564], ["Se", "4a", 0.2292, 0.3577, 0.8545], ["Se", "4a", 0.2397, 0.6273, 0.9516], ["Se", "4a", 0.2469, 0.1319, 0.3507]], "relaxed_in": "r²SCAN+rVV10", "starting_structure": "a measured one from the Crystallography Open Database"}, "values": {"band_gap_by_HISS_in_eV": 2.35, "excess_of_the_least_direct_gap_over_the_band_gap_by_HISS_in_eV": 0}, "notes_on_the_results": {"notes": ["Band gap (HISS): 2.35 eV, direct, at Γ. r²SCAN+rVV10's own gap is 1.51 eV, and direct."]}, "run_times": {"this_calculation": ["HISS single point (56 atoms, 4 k-points): 22 min on 32 vCPUs (AMD EPYC)."]}}